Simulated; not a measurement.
{"formula": "TlNiAu2O6", "space_group": "C2/c", "property": "relaxed structure and formation energy", "method": {"name": "r²SCAN+U (U = 2.4 eV on Ni)", "program": "dft", "known_error": "On oxides and halides with a U in our tests, it missed measured formation enthalpies by 0.03 eV per atom and volumes by 1% on average. Its competing phases and elements may have used any of our builds. Put on one zero, their energies agreed within 0.13 meV per atom in nine of ten, but about one magnetic run in fifty ended in another state."}, "notes": ["A learned potential took the relaxation's first steps, and DFT finished it. No distortion of lower symmetry was looked for, except any that an order of spins or orbitals brings, so the crystal may be unstable against one.", "The values with spin–orbit coupling rest on a further run, with no atom moved and the spins started along c. All the others leave it out.", "The hull is built from a list of measured and predicted phases of these elements, in the same method. Most of those were relaxed by a learned potential and then loosely by DFT, which in a few left the potential's cell as it was.", "The energies of the metals with a U, and of O₂, F₂ and Cl₂, each have a shift that is fitted to measured formation enthalpies.", "A label such as O1 counts that element's sites, in the structure's order.", "The formation energy is relative to hcp Tl, Ni's fitted energy, fcc Au and O₂'s fitted energy.", "Our list of phases has no other structure of this formula, so none was compared.", "In our tests on oxides, the gap in r²SCAN with a U missed measured ones by 0.5 eV on average, and was about as often too wide as too narrow.", "r²SCAN+U can choose the wrong magnetic order, or give one to a crystal that really has none."], "caution": "Some of these results are doubtful; see the notes after them.", "values": {"formation_energy_eV_per_atom": -0.568, "energy_above_hull_meV_per_atom": 61, "band_gap_eV": 0.38, "gap_is_direct": false, "least_direct_gap_eV": 0.64, "density_g_per_cm3": 10.14, "volume_Å3_per_atom": 12.33, "magnetic_order": "ferromagnetic", "kind_of_order_is_decided_in_this_method": true, "net_moment_μB_per_formula_unit": 1.0, "formation_energy_with_spin_orbit_eV_per_atom": -0.576, "band_gap_with_spin_orbit_eV": 0.35, "dimensions_of_bonding": 3, "is_polar": false, "nearest_neighbours_Å": {"Ni–O": 1.9, "Au–O": 1.96, "Tl–O": 2.25}, "neighbours": {"Tl": "8 O at 2.25 to 2.60 Å [distorted TlO₈ cube]", "Ni": "6 O (2 at 1.90, 2 at 1.94 and 2 at 2.25 Å) [NiO₆ octahedron, uneven bonds, angles 73 to 104°]", "Au": "5 O (4 at 1.96 to 1.99 and 1 at 2.63 Å) [AuO₄ square, angles 81 to 99°]", "O1": "1 Ni at 1.90 Å, 1 Au at 1.99 Å (Ni–O–Au 125°) and 2 Tl at 2.41 and 2.60 Å", "O2": "2 Ni at 1.94 and 2.25 Å, 1 Au at 1.99 Å and 1 Tl at 2.40 Å", "O3": "3 Au (1 at 1.96, 1 at 1.97 and 1 at 2.63 Å, the nearest two 128° apart) and 1 Tl at 2.25 Å"}, "shortest_distances_of_other_pairs_Å": {"Au–Au": 3.26, "Tl–Ni": 3.33, "Ni–Ni": 3.38, "Tl–Au": 3.41, "Ni–Au": 3.46, "Tl–Tl": 3.58}, "lowest_mixture_of_other_formulas": [{"formula": "TlAu3O6", "space_group": "C2/m", "share_of_atoms": 0.667, "formation_energy_eV_per_atom": -0.461, "structure_is_by_analogy": true}, {"formula": "Ni7O8", "space_group": "Fm-3m", "share_of_atoms": 0.214, "formation_energy_eV_per_atom": -1.166, "structure_is_from": "our own calculations"}, {"formula": "Tl2O3", "space_group": "Ia-3", "share_of_atoms": 0.083, "formation_energy_eV_per_atom": -0.872, "structure_is_from": "the Materials Project"}, {"formula": "O2", "share_of_atoms": 0.036}], "energy_above_that_mixture_meV_per_atom": 61}, "structure": {"cell": {"a": 11.969, "b": 7.056, "c": 6.048, "beta": 104.98}, "sites": [["Tl", "4e", 0, 0.1352, 0.25], ["Ni", "4e", 0, 0.6074, 0.25], ["Au", "8f", 0.2493, 0.1411, 0.7615], ["O", "8f", 0.0798, 0.1892, 0.6536], ["O", "8f", 0.0826, 0.4133, 0.1282], ["O", "8f", 0.1933, 0.1116, 0.3121]], "relaxed_in": "r²SCAN+U (U = 2.4 eV on Ni)", "before_relaxation": {"source": "a calculated one from the Alexandria database", "space_group": "C2/c", "cell": {"a": 12.345, "b": 7.159, "c": 6.14, "beta": 107.14}, "sites": [["Tl", "4e", 0, 0.1337, 0.25], ["Ni", "4e", 0, 0.6093, 0.25], ["Au", "8f", 0.2492, 0.139, 0.7621], ["O", "8f", 0.0791, 0.1733, 0.6507], ["O", "8f", 0.0826, 0.4047, 0.1187], ["O", "8f", 0.2028, 0.114, 0.3302]]}}, "notes_on_the_results": {"notes": ["Through its 8 O, Tl shares edges with 2 Tl, 4 Ni and 6 Au. Through its 6 O, Ni shares edges with 4 Tl and 2 Ni, and corners with 6 Au. Through its 5 O, Au shares edges with 3 Tl and 1 Au, and corners with 3 Ni and 4 Au (Au–O–Au 103 to 128°).", "Occupations of the d shells' natural orbitals, out of 1 for each spin, with U = 2.4 eV on Ni: Ni, majority 1.00, 0.99 × 2, 0.98, 0.70 and minority 0.99 × 3, 0.33, 0.18.", "The electrons with a U may settle in several states, and this is the lowest that a search found in this cell.", "The band gap is indirect, from a point near k = (0.09, 0, 0.39) to the zone-boundary point k = (0.5, 0.5, −0.5). Both edges of the gap belong to the majority spin. The least direct gap within one spin lies at a point near k = (0.34, 0.18, −0.42). Here k is in the reciprocal axes of the conventional cell.", "Spin–orbit coupling changes the gap by at most a third, and on average narrows the direct gaps by under a third of the least one, so the bands are taken not to be inverted by it."]}, "run_times": {"relaxation_and_ground_state": ["The learned potential PET-OMat, first guess at the structure, which DFT may not use (20 atoms): 16 s on 4 vCPUs (AMD EPYC).", "r²SCAN+U single point, 7 runs (20 atoms): from 20 s (60 k-points, light settings) to 43 s (48 k-points, spin-polarised) on 4 vCPUs (Intel Xeon), summing to 3.8 min.", "r²SCAN+U single point, 21 runs (spin-polarised): from 6 s (20 atoms, 60 k-points, light settings) to 5.7 min (80 atoms, 60 k-points) on 16 vCPUs, summing to 16 min.", "r²SCAN+U search for the lowest filling of the orbitals, 3 runs (20 atoms, spin-polarised, light settings): from 36 s (12 k-points) to 1.7 min (8 k-points) on 4 vCPUs (Intel Xeon), summing to 2.9 min.", "r²SCAN+U relaxation, 3 runs (spin-polarised): from 61 s (20 atoms, 144 k-points, 9 steps) to 69 s (40 atoms, 40 k-points, 5 steps) on 16 vCPUs (Intel Xeon), summing to 3.3 min.", "r²SCAN+U single point with band energies, 4 runs (20 atoms, spin-polarised): from 20 s (60 k-points, bands at 19 k-points) to 1.8 min (240 k-points, bands at 153 k-points) on 16 vCPUs (Intel Xeon), summing to 4.3 min.", "r²SCAN+U+SOC single point with band energies, 2 runs (20 atoms, 60 k-points): 51 s (bands at 19 k-points) and 58 s (with a search for the band edges over many further k-points) on 16 vCPUs (Intel Xeon).", "Together these used 7.4 vCPU-hours."]}}